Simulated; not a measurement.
{"formula": "SrCa2O3", "space_group": "P-3m1", "property": "point defect", "of": {"defect": "Li on Sr's site"}, "method": {"name": "HSE06 supercell at one k-point, with the atoms held where r²SCAN left them after a search in PBEsol, and corrected for its size", "program": "VASP 6.6.1, with our DFT code for the band gap and the permittivities, and pydefect 0.10.1 for the correction", "known_error": "Only two deep acceptors' levels were checked, which were 0.06 and 0.13 eV deeper than measured; it binds localised holes less deeply than our study in r²SCAN, by up to 2 eV in the widest gaps."}, "notes": ["Charges from +1 to −1 were calculated, in a supercell of 54 atoms whose images lie 10.4 Å apart. There, at one mean-value k-point, away from Γ, VASP relaxed ten defect structures with PBEsol, and then, with r²SCAN, the best at each charge that the defect held. A relaxation stops, often at its first step in the second functional, once it is predicted to gain under 4 meV more in the first or 8 meV in the second, and that gain is counted. One that runs out of steps may have up to 50 meV left. The size correction (after Kumagai and Oba) uses a static permittivity of 15.2 to 15.3 by axis.", "This Li has no valence electron left to give once the defect's charge is −1, so at +1 the further holes are on the host's atoms. Only the nearest neighbours are listed, so longer bonds may be left out.", "The remaining notes are on the crystal's structure and ground state.", "The gap in r²SCAN is typically 20 to 30% too narrow, by our tests."], "caution": "Some of these results are doubtful; see the notes after them.", "structure": {"cell": {"a": 3.474, "c": 8.536}, "sites": [["Sr", "1a", 0, 0, 0], ["Ca", "2d", "1/3", "2/3", 0.3401], ["O", "1b", 0, 0, 0.5], ["O", "2d", "1/3", "2/3", 0.8198]], "relaxed_in": "r²SCAN", "starting_structure": "a calculated one from the Open Quantum Materials Database"}, "values": {"host_band_gap_eV": 5.0, "stable_charges": null, "transition_levels": [{"charges": "+1/0", "above_valence_band_eV": null, "below_conduction_band_eV": null}, {"charges": "0/-1", "above_valence_band_eV": null, "below_conduction_band_eV": null}]}, "ground_state": {"method": "r²SCAN", "program": "our DFT code", "energy_above_hull_meV_per_atom": 25, "magnetic_order": "none"}, "notes_on_the_results": {"notes": ["VASP then ran HSE06 on three of the defect's structures and on the perfect cell, with the atoms held. Those are the states that were stable in r²SCAN or might become so, and the hybrid hasn't tested any other charge. The valence-band top is the perfect cell's highest level, moved by r²SCAN's step from its k-point to the true top, and the gap of 5.0 eV is HSE06's by our DFT code.", "As the Fermi level rises through the gap, the defect's charge seems to go from +1 to 0, then −1. (+1/0) isn't settled: at a charge of 0, the study in r²SCAN, with self-interaction taken out, traps its hole, and the hybrid binds it less than that study does, and by under 0.6 eV if at all, on a structure from that study. The charge of +1 may not be stable at all, since the state at a charge of 0 may lie lower. (0/−1) isn't settled: at a charge of 0, the study in r²SCAN, with self-interaction taken out, traps its hole, and the hybrid binds it less than that study does, and by under 0.6 eV if at all, on a structure from that study. Whatever that state's energy, the charges +1 and −1 cross 0.46 eV above the valence-band top and 4.54 eV below the conduction-band bottom, so the acceptor level is at least that deep.", "Counting from the valence-band top, the study from r²SCAN's energies, in the same gap, has (0/−1) at 0.93 eV. That study's energy at a charge of 0 isn't plain r²SCAN's, whose self-interaction tends to spread a carrier. The trapped hole's energy is taken from its orbital, as calculated in the same structure without that carrier.", "At a charge of −1, it has 3 O at 2.10 to 2.13 Å, where Sr had 6 O at 2.53 Å (of which 3 O are now 3.13 Å away), and lies 0.7 Å off the site. At a charge of +1, it has 5 O at 2.06 to 2.26 Å, where Sr had 6 O at 2.53 Å (of which 1 O is now 3.15 Å away), and lies 0.5 Å off the site, and 2 O atoms have moved 1.0 Å towards the defect's site, and two O have formed a bond of 1.56 Å.", "At a charge of +1, HSE06 leaves a force of 0.9 eV/Å, net of any in the perfect cell, on an atom, so that state might gain up to some tenths of an eV by relaxing. With self-interaction taken out, the study in r²SCAN traps a hole 0.93 eV from the valence-band top, at a charge of 0. Methods can differ by half an eV or more on such a carrier, even on one structure.", "These further numbers aren't settled. A state at a charge of 0 isn't counted, since a carrier is bound less than in r²SCAN with its self-interaction taken out. If it is counted, then by HSE06's own states, at +1, 0 and −1, (+1/0) lies 0.44 eV above the valence-band top, and (0/−1) lies 0.47 eV above the valence-band top.", "No starting structure put a second hole into the first one's distortion, so a state with two may lie lower than any here, which would deepen its level or add one.", "HSE06 often makes so wide a gap too narrow, by a few tenths of an eV or, in the widest, by over 2 eV, so levels may lie further from one edge or both than is given, and one just inside the true gap may be missed."]}, "run_times": {"this_property": ["Our DFT code, r²SCAN single point (6 atoms, 144 k-points): 4 s on 4 vCPUs (AMD EPYC).", "Our DFT code, HSE06 single point with band energies (6 atoms, 81 k-points, bands at 1 k-point): 15 s on 16 vCPUs (AMD EPYC).", "Our DFT code, r²SCAN single point with band energies (6 atoms, 243 k-points, bands at 4 k-points): 5 s on 4 vCPUs (AMD EPYC).", "Our DFT code, r²SCAN DFPT Γ-point phonons, permittivity and Born charges with their ground state (6 atoms, 144 k-points, further k-points of its own for the field's response): 31 s on 4 vCPUs (AMD EPYC).", "pydefect, finite-size charge corrections, 16 runs: 2 to 3 s each on 4 vCPUs (AMD EPYC), summing to 34 s.", "Its runs, timed or not, include those on the perfect crystal, and the semilocal search for the defect's structures."]}}